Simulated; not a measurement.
{"material": "amorphous Si₅₆Zr₂₃Sr₁₆Mg₅ oxynitride with 54% N", "nominal_atomic_percent": {"Mg": 2.08, "N": 31.59, "O": 26.91, "Si": 23.24, "Sr": 6.64, "Zr": 9.55}, "how_its_cells_were_made": "The learned potential PET-MAD-S 1.6 cooled 6 melts of about 101 atoms (starting temperature 3900 to 4300 K) at 85 to 95 K/ps, with its pressure corrected to DFT's, to 45% of their starting temperature, and then to 300 K in a few ps. VASP, in r²SCAN+rVV10 without spin, then relaxed each glass's atoms and volume at 0 K. Springs kept the hot anions from pairing. So fast a quench leaves more disorder than a real glass has, and the composition may really crystallise or unmix.", "cell": "Number 5 of 6. One cell's values scatter about the glass's.", "atoms_in_the_cell": {"Mg": 2, "N": 32, "O": 27, "Si": 24, "Sr": 7, "Zr": 9}, "structure": {"method": "A learned potential's quench, last relaxed in r²SCAN+rVV10 by our DFT code.", "cubic_cell_side_angstrom": 11.021, "positions_angstrom": {"Mg": [[3.72, 4.52, 1.56], [10.61, 2.52, 4.7]], "N": [[6.74, 3.96, 2.37], [10.34, 0.31, 7.29], [6.55, 2.68, 4.7], [9.19, 3.25, 3.2], [0.12, 4.78, 9.81], [2.08, 8.63, 1.64], [1.85, 1.34, 3.23], [10.68, 0.43, 4.45], [7.0, 7.14, 1.51], [10.9, 8.27, 2.88], [6.1, 9.82, 1.29], [8.52, 9.48, 2.48], [5.93, 3.31, 7.41], [4.08, 3.09, 3.09], [8.54, 4.19, 0.27], [8.56, 6.83, 6.86], [4.23, 9.36, 6.2], [4.52, 1.14, 8.62], [3.68, 3.78, 9.14], [9.33, 9.24, 5.43], [1.87, 9.53, 4.39], [8.62, 7.03, 3.92], [2.58, 5.43, 10.87], [9.57, 2.69, 8.95], [4.29, 4.44, 5.42], [5.72, 1.21, 2.38], [5.57, 7.18, 4.84], [5.49, 5.24, 10.89], [6.27, 2.77, 10.04], [4.12, 0.49, 0.19], [4.69, 6.1, 2.46], [1.25, 7.23, 8.99]], "O": [[7.71, 5.0, 5.07], [3.98, 10.34, 2.63], [8.63, 9.04, 8.27], [1.96, 1.21, 9.63], [9.0, 3.0, 5.86], [8.0, 1.73, 1.1], [7.91, 1.27, 7.71], [4.65, 7.72, 0.11], [2.23, 0.51, 5.67], [9.27, 0.06, 9.74], [3.15, 9.79, 9.6], [4.25, 6.5, 8.78], [10.38, 5.49, 5.27], [10.92, 2.65, 0.31], [10.88, 9.6, 0.3], [8.2, 8.77, 10.8], [6.72, 10.58, 9.61], [1.95, 6.75, 3.7], [2.69, 2.94, 0.91], [2.85, 6.77, 6.37], [1.77, 9.4, 7.12], [4.4, 1.81, 5.79], [6.8, 8.93, 6.48], [0.18, 6.89, 0.49], [1.18, 3.46, 5.31], [6.04, 9.97, 4.22], [7.55, 4.96, 9.0]], "Si": [[5.44, 6.61, 0.98], [5.32, 3.16, 5.84], [8.09, 3.42, 4.54], [8.14, 9.87, 9.61], [10.11, 10.69, 5.81], [8.37, 8.48, 6.7], [5.77, 2.75, 3.13], [8.95, 6.17, 5.36], [9.98, 3.57, 10.37], [4.0, 5.3, 9.87], [2.68, 9.9, 5.88], [1.32, 0.15, 4.26], [6.93, 4.3, 10.43], [7.48, 8.79, 1.36], [4.99, 2.74, 8.8], [3.44, 0.44, 9.64], [5.56, 8.8, 5.31], [1.58, 8.3, 3.27], [9.32, 8.57, 3.62], [8.18, 3.25, 1.75], [9.38, 1.08, 8.41], [0.43, 8.43, 1.18], [5.62, 10.56, 2.76], [1.14, 6.14, 10.29]], "Sr": [[0.63, 10.08, 9.11], [9.2, 6.74, 9.58], [10.81, 5.58, 2.89], [1.0, 5.24, 6.97], [5.89, 0.24, 6.93], [5.95, 6.02, 7.15], [10.05, 0.5, 1.67]], "Zr": [[6.24, 0.91, 0.11], [3.85, 9.4, 0.71], [1.81, 3.22, 10.26], [6.71, 6.09, 3.31], [3.47, 1.4, 1.99], [3.77, 6.19, 4.54], [7.99, 3.29, 7.68], [2.9, 7.9, 8.02], [2.84, 2.57, 4.79]]}}, "density": {"method": "The volume that VASP's r²SCAN+rVV10 gave after the learned potential's quench.", "known_error": "It was 4% from the measured density (root mean square) in 45 oxide glasses and dense films.", "g_per_cm3": 3.77}, "thermal_conductivity": {"method": "Calculated by the harmonic theory of Allen and Feldman, in r²SCAN+rVV10 without spin, by our plane-wave PAW DFT code. That relaxed the cell's atoms again at its volume, to 0.003 eV/Å, and found its force constants by perturbation theory, at 500 eV and Γ. They were interpolated to 4×4×4 wavevectors, with the long-ranged forces of the Born charges. A mode's diffusivity sums its couplings to the others by the heat flux, and we gave that sum's delta function a Gaussian's standard deviation of 1.4 meV, which is four spacings of the lower half of the modes. The modes have Bose–Einstein statistics, and the structure is frozen at every temperature. Anharmonicity, the long free paths of sound waves, any electrons' heat and a film's interfaces are left out.", "known_error": "It usually reads low, and it failed its check on films. For about 55 bulk oxide glasses at room temperature, it gave a median 0.8 of the measured value, and 0.65 to 1.1 for eight in ten. About a quarter of those were measured as diffusivities, which we multiplied by our own heat capacities. For 19 oxide and nitride films the median was 0.8 too, but that range was 0.5 to 1.6, and it predicted the changes between one laboratory's films no better than assuming none. In–Zn and In–Ga–Zn oxides read 0.45 to 0.75, and no oxide of Hf or Zr could be checked. Other temperatures are nearly unchecked, and the cold values can be much lower still, as Si₃N₄'s was at 100 K.", "at_300_k_w_per_m_k": 0.78, "along_x_y_and_z_at_300_k_w_per_m_k": [0.759, 0.801, 0.781], "by_temperature_w_per_m_k": {"100 K": 0.369, "150 K": 0.526, "200 K": 0.637, "250 K": 0.719, "300 K": 0.78, "400 K": 0.862, "500 K": 0.912, "600 K": 0.944}}, "dielectric_response": {"method": "Perturbation theory in r²SCAN+rVV10 by our DFT code, on a shifted 2×2×2 mesh, with the ions' part from the harmonic modes at Γ. One soft mode can dominate that part in a cell.", "known_error": "These weren't themselves checked against measurements. In 356 oxide cells both constants were a median 2% above those of a method in VASP, whose static constant erred by about 25% against measured oxides. That one was 1.6 to 1.8 times too high for five of nine films with much La or Zr, and only 0.4 to 0.6 of the four highest measured constants, those of Nb₂O₅, SrTa₂O₆, LaLuO₃ and a bismuth borate.", "electronic_dielectric_constant": 3.91, "static_dielectric_constant": 12.0, "mean_born_charges_e": {"Mg": 2.07, "N": -2.49, "O": -2.15, "Si": 3.16, "Sr": 2.6, "Zr": 4.39}}, "run_times": ["r²SCAN+rVV10 relaxation, perturbation theory with a field and Allen–Feldman sums in our DFT code (101 atoms): 499 s on 16 vCPUs (AMD EPYC)."]}